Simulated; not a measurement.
{"formula": "CuAmBr6", "space_group": "C2/m", "property": "magnetic ground state among collinear orders", "method": {"name": "r²SCAN+U+rVV10 (U = 3 eV on Cu)", "program": "dft", "known_error": "It can choose the wrong order, or give one to a crystal that really has none, and on three antiferromagnets of divalent Cu in our tests, r²SCAN with a U made the strongest coupling 1.3 to 1.9 times the measured one."}, "notes": ["The moments are spins alone, and a site's is that within a sphere whose radius is about 0.4 of its atom's shortest bond.", "A label such as Br1 counts that element's sites, in the structure's order.", "The values with spin–orbit coupling rest on a further run, with no atom moved and the spins started along c. All the others leave it out.", "The polarisation is averaged over about 0.1 eV.", "Nearly all the compounds of Am from which the hull is built are copies of like elements' compounds, so a missing competing phase is likelier than usual.", "A partly filled 5f shell has several states in r²SCAN, and a calculation can end in one that is up to 0.1 eV per atom above the lowest, with another gap and another ranking of the magnetic orders. In our tests against measurement, r²SCAN bound trivalent americium too weakly, by about 0.8 eV for each Am atom, and tetravalent by 0.4. So it can make americium divalent where it really isn't.", "The moments on americium are the spins alone, without the orbital moment. In trivalent americium, the usual kind, the orbital moment cancels the spin, so americium may really have no moment.", "The ground state's two gaps alone don't show whether spin–orbit coupling has inverted the bands."], "caution": "Some of these results are doubtful; see the notes after them.", "values": {"magnetic_order": "ferrimagnetic", "kind_of_order_is_decided_in_this_method": true, "net_moment_μB_per_formula_unit": 4.0, "magnetisation_T": 0.19, "site_moments_μB": {"Cu": -0.48, "Am": 5.45, "Br1": -0.15, "Br2": -0.17}, "spin_polarisation_at_fermi_level_percent": 100, "whole_band_gap_of_the_insulating_spin_eV": 3.03, "with_spin_orbit": {"sizes_of_spin_moments_μB": {"Cu": 0.47, "Am": 5.19, "Br": 0.14}, "net_spin_moment_μB_per_formula_unit": 3.91}, "without_it_on_the_same_k_points": {"sizes_of_spin_moments_μB": {"Cu": 0.48, "Am": 5.45, "Br": 0.16}, "net_spin_moment_μB_per_formula_unit": 4.0}, "list_of_orders": [{"order": "the ground state's order (spins opposed in all of the Am–Cu pairs at 3.88 Å, all at 5.63 Å, all at 6.46 Å and none of the Cu–Cu pairs at 6.54 Å)", "energy_meV_per_magnetic_atom": 0}, {"order": "spins opposed in all of the Am–Cu pairs at 3.88 Å, all at 5.63 Å, none at 6.46 Å and all of the Cu–Cu pairs at 6.54 Å", "energy_meV_per_magnetic_atom": 4.4}, {"order": "spins opposed in all of the Am–Cu pairs at 3.88 Å, none at 5.63 Å, half at 6.46 Å and half of the Cu–Cu pairs at 6.54 Å", "energy_meV_per_magnetic_atom": 15.9}]}, "structure": {"cell": {"a": 6.988, "b": 11.061, "c": 6.674, "beta": 110.91}, "sites": [["Cu", "2a", 0, 0, 0], ["Am", "2d", 0, 0.5, 0.5], ["Br", "4i", 0.2627, 0, 0.743], ["Br", "8j", 0.2092, 0.1606, 0.2291]], "relaxed_in": "r²SCAN+U+rVV10 (U = 3 eV on Cu)", "starting_structure": "a guess, made by putting other elements into a known structure and scaling its cell"}, "ground_state": {"method": "r²SCAN+U+rVV10", "program": "dft", "energy_above_hull_meV_per_atom": 99}, "notes_on_the_results": {"notes": ["By their coarse meshes of k-points, the list's energies can be several meV off.", "The pairs that Br bridges at over 140° are Am–Br–Cu at 5.63 Å (179°), all opposed.", "This is the lowest state found from 15 collinear starts. The list's distances and energies, per Am, are from rougher runs with fewer k-points, on the structure relaxed from parallel spins. Some spins of a parallel start turned over by themselves, so there is no relaxed parallel state to compare with. The list leaves out further states, from +26 up.", "The electrons with a U may settle in several states, and this is the lowest that a search found in this cell.", "It is a half-metal, with its gap in the minority spin. r²SCAN puts the filled 5f levels of americium too high and the empty ones too low, which can close a gap, and then makes its magnetic order and spin polarisation unreliable.", "The crystal comes out as a metal with its U, which suits insulators: a U favours moments, and an order of charges or orbitals that would open a gap can be missed."]}}